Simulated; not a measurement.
{"formula": "ScAg2", "space_group": "I4/mmm", "property": "the formation energy and the cohesive energy", "method": {"name": "the RPA on formation and cohesion, starting from the crystal as relaxed in r²SCAN", "program": "VASP 6.6.1", "as_run": ["VASP calculated the energy by the RPA, with exact exchange, on r²SCAN's orbitals, for the structure that r²SCAN relaxed, and moved no atom."], "by_quantity": ["formation energy, cohesive energy: RPA"], "in_general": "Exact exchange plus correlation in the random-phase approximation (RPA), on r²SCAN's orbitals, for the relaxed crystal, its elements and most free atoms, without vibrations. It takes metals and magnets. In our tests it missed 41 measured formation enthalpies by 0.05 eV per atom on average, and r²SCAN by 0.07. Twelve light insulators' cohesive energies were 0.1 to 0.4 eV per atom below the measurements in Goldzak et al. (2022). VASP gives the exchange and correlation energies. In a second check, our DFT code repeats them for the crystal and most elements, but no free atom. Our own scripts combine and extrapolate runs with several cutoffs, k-meshes, boxes and frozen cores.", "caveats": ["The error is judged from the changes with the k-mesh and from tests against a second program. The cohesive energy's error also has an allowance for the free atoms, which is largest, and partly a guess, for an open d shell. Both errors leave out the RPA's own error.", "The RPA's orbitals, r²SCAN's and not PBEsol's, were chosen here partly because they matched measured energies and volumes slightly better, in tests that may have included this crystal."]}, "notes": ["VASP calculated the energy by the RPA, with exact exchange, on r²SCAN's orbitals, for the structure that r²SCAN relaxed, and moved no atom.", "The error is judged from the changes with the k-mesh and from tests against a second program. The cohesive energy's error also has an allowance for the free atoms, which is largest, and partly a guess, for an open d shell. Both errors leave out the RPA's own error. Between two forms of one formula the elements cancel, which usually leaves an error of 0.01 to 0.025 eV per atom. The calculations went as far as 216 k-points for ScAg₂, with reduced cutoffs on the finest mesh."], "structure": {"cell": {"a": 3.535, "c": 8.911}, "sites": [["Sc", "2a", 0, 0, 0], ["Ag", "4e", 0, 0, 0.3331]], "relaxed_in": "r²SCAN", "starting_structure": "a calculated one from the Materials Project"}, "values": {"formation_energy_by_the_RPA_in_eV_per_atom": -0.29, "cohesive_energy_by_the_RPA_in_eV_per_atom": 3.43}, "notes_on_the_results": {"notes": ["Formation energy by the RPA: −0.29 ± 0.03 eV per atom, from hcp Sc (space group P6_3/mmc) and fcc Ag (space group Fm-3m), whose energies were found beforehand. Solid Sc and Ag are as r²SCAN+rVV10 relaxed them.", "r²SCAN itself gives a formation energy of −0.292 eV per atom. From the RPA's forms of the elements, without the false moments that it gives metallic Sc, it would give about −0.31.", "Cohesive energy by the RPA: 3.43 ± 0.12 eV per atom, from free atoms, without zero-point motion. For comparison, it gives 3.9 ± 0.3 for hcp Sc and 2.74 for fcc Ag, in eV per atom.", "r²SCAN itself gives a cohesive energy of 3.55 eV per atom."], "on_the_method": {"uncertainty_of_the_calculation": {"formation energy": "0.03 eV per atom", "cohesive energy": "0.12 eV per atom"}}}, "run_times": {"this_calculation": ["Choice of k-meshes: 1 s on 4 vCPUs (Intel Xeon).", "VASP, r²SCAN ground state (3 atoms, 18×18×18 k-mesh): 2.7 min on 16 vCPUs (Intel Xeon).", "VASP, RPA@r²SCAN total energy with its ground state (3 atoms, 3×3×3 k-mesh, 460 eV cutoff, all bands, 307 eV response cutoff): 5.2 min on 32 vCPUs (Intel Xeon).", "VASP, RPA@r²SCAN total energy at reduced cutoffs with its ground state, 2 runs (3 atoms, 380 eV cutoff, bands to 199 eV, 136 eV response cutoff): 76 s (3×3×3 k-mesh) and 3.3 min (4×4×4 k-mesh) on 16 vCPUs (Intel Xeon).", "VASP, RPA@r²SCAN total energy at reduced cutoffs with its ground state (3 atoms, 6×6×6 k-mesh, 380 eV cutoff, bands to 199 eV, 136 eV response cutoff): 14 min on 32 vCPUs (AMD EPYC).", "Together these used 12 vCPU-hours."]}}